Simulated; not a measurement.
{"formula": "Bi4O5Br2", "space_group": "P2_1", "property": "elastic stiffness", "method": {"name": "r²SCAN, from the stresses under strains of about 1% with the atoms relaxed, at 0 K", "program": "dft", "known_error": "In our tests of r²SCAN on semiconductors and insulators without moments, the bulk modulus was typically 6% from the measured one (167 crystals), and the shear modulus 4%, mostly too high (57)."}, "notes": ["The constants are the independent ones, in Voigt's notation, with x along a and y in the plane of a and b.", "The first three moduli are a polycrystal's, as Hill's means of Reuss's and Voigt's bounds, and they give the sound speeds and the Debye temperature. The hydrostatic bulk modulus is a single crystal's, in the limit of zero pressure. The minimum conductivity is Cahill's estimate of what vibrations alone would carry in the same solid fully disordered, at high temperature, and isn't the crystal's.", "An elastically stable crystal can still have unstable vibrations.", "The values leave out spin–orbit coupling.", "The remaining notes are on the crystal's structure and ground state.", "With spin–orbit coupling a gap in r²SCAN is usually too narrow, so it needn't be nearer the real one than the gap without."], "caution": "The crystal's structure or ground state is in some doubt; see the notes after the results.", "structure": {"cell": {"a": 10.986, "b": 5.661, "c": 14.647, "beta": 98.23}, "sites": [["Bi", "2a", 0.0659, 0, 0.2185], ["Bi", "2a", 0.0961, 0.0262, 0.9558], ["Bi", "2a", 0.144, 0.9175, 0.6964], ["Bi", "2a", 0.2241, 0.4384, 0.3707], ["Bi", "2a", 0.2341, 0.4694, 0.1156], ["Bi", "2a", 0.288, 0.42, 0.849], ["Bi", "2a", 0.4074, 0.9293, 0.2937], ["Bi", "2a", 0.4226, 0.9269, 0.5428], ["O", "2a", 0.0423, 0.3701, 0.2907], ["O", "2a", 0.0772, 0.7065, 0.0898], ["O", "2a", 0.0805, 0.205, 0.0955], ["O", "2a", 0.1517, 0.1658, 0.804], ["O", "2a", 0.1526, 0.668, 0.8041], ["O", "2a", 0.1946, 0.3809, 0.964], ["O", "2a", 0.2481, 0.6905, 0.2635], ["O", "2a", 0.252, 0.1778, 0.2601], ["O", "2a", 0.4238, 0.686, 0.4204], ["O", "2a", 0.4219, 0.1674, 0.4198], ["Br", "2a", 0.1143, 0.9008, 0.4449], ["Br", "2a", 0.2835, 0.4218, 0.6188], ["Br", "2a", 0.3732, 0.9064, 0.0552], ["Br", "2a", 0.4484, 0.9228, 0.7741]], "relaxed_in": "r²SCAN", "starting_structure": "a measured one from the Crystallography Open Database"}, "values": {"bulk_modulus_GPa": 36.4, "shear_modulus_GPa": 22.1, "young_modulus_GPa": 55.2, "poisson_ratio": 0.25, "elastically_stable": true, "elastic_constants_GPa": {"C11": 55.9, "C12": 16.6, "C13": 27.2, "C22": 88.7, "C23": 14.8, "C33": 79.8, "C44": 21.2, "C55": 22.1, "C66": 17.9, "C15": 9.0, "C25": -0.6, "C35": 12.0, "C46": 2.9}, "density_g_per_cm3": 7.93, "hydrostatic_bulk_modulus_GPa": 34.8, "bulk_modulus_bounds_GPa": [34.8, 38.0], "shear_modulus_bounds_GPa": [20.9, 23.3], "universal_anisotropy_index": 0.65, "bulk_over_shear_modulus": 1.64, "young_moduli_along_x_y_z_GPa": [43.7, 82.3, 63.0], "linear_compressibilities_along_x_y_z_per_TPa": [13.3, 7.37, 8.07], "longitudinal_sound_speed_km_per_s": 2.88, "transverse_sound_speed_km_per_s": 1.67, "mean_sound_speed_km_per_s": 1.85, "debye_temperature_K": 202, "minimum_lattice_thermal_conductivity_W_per_m_K": 0.46}, "ground_state": {"method": "r²SCAN", "program": "dft", "energy_above_hull_meV_per_atom": 0, "magnetic_order": "none"}, "notes_on_the_results": {"notes": ["The remaining notes are on the crystal's structure and ground state.", "The ground state's band edges weren't searched for again with spin–orbit coupling, so its gap with that may be too wide.", "Without spin–orbit coupling, a wide gap in r²SCAN of an oxide of Bi is typically within about 10% of the measured edge of absorption."]}, "run_times": {"this_property": ["r²SCAN relaxation in a fixed cell for the elastic constants, 9 runs (44 atoms, 24 k-points): from 59 s (8 steps) to 4.5 min (7 steps) on 16 vCPUs, summing to 23 min."]}}